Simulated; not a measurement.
{"formula": "KMn(CO3)F", "space_group": "P-6c2", "property": "lattice thermal conductivity", "of": {"temperature_K": 600}, "method": {"name": "the phonons' Boltzmann equation with three-phonon, four-phonon and isotope scattering but none by spins, and wave-like tunnelling between branches, on forces from r²SCAN+U", "program": "The DFT code, phono3py 4.13 and FourPhonon 1.3, with our own scripts for the force constants", "known_error": "In our tests near 300 K, some in PBEsol, crystals that were too anharmonic for this method or had imaginary modes came out at 0.3 to 4 times the measured value."}, "notes": ["The crystal is taken as perfectly ordered, and any mixing of its elements on one kind of site, as in a solid solution, would usually lower the conductivity, and greatly if their masses differ widely.", "Wavevectors q are in the reciprocal axes of the conventional cell.", "The remaining notes are on the crystal's structure and ground state.", "In our tests on oxides of divalent Mn or Ni, the gap in r²SCAN with a U was mostly too narrow, by up to 1.8 eV.", "r²SCAN+U can choose the wrong magnetic order, or give one to a crystal that really has none."], "caution": "Some of these results are doubtful; see the notes after them.", "structure": {"cell": {"a": 5.118, "c": 8.456}, "sites": [["K", "2a", 0, 0, 0], ["Mn", "2d", "1/3", "2/3", 0.25], ["C", "2f", "2/3", "1/3", 0.25], ["O", "6k", 0.3949, 0.1094, 0.25], ["F", "2c", "1/3", "2/3", 0]], "relaxed_in": "r²SCAN+U (U = 1.7 eV on Mn)", "starting_structure": "a calculated one from the Open Quantum Materials Database"}, "values": {"conductivity_W_per_m_K": null}, "ground_state": {"method": "r²SCAN+U", "program": "dft", "energy_above_hull_meV_per_atom": 0, "magnetic_order": "antiferromagnetic"}, "notes_on_the_results": {"notes": ["The conductivity isn't settled, since at 600 K the calculated widths of its phonons are on average 31.9% of their frequencies, counting none as over 100%, and we trust this perturbation theory only up to 8%. Without four-phonon scattering, whose calculated rates are unsure once they are so high, the mean width would be 11.2%. The fitted force constants give no imaginary phonon.", "The solution itself came to 0.77 W/(m K), as a mean over directions. That and the figures below may be far off, and count as no values. In our tests, crystals that were too anharmonic mostly came out at 0.4 to 0.9 times their measured conductivities, but CuI at 4 times. The force constants were fitted to the forces in 46 randomly displaced supercells, with Born charges found by perturbation theory with PBEsol+U, on the crystal as relaxed in that, with a U of 3.9 eV on Mn.", "By direction, the solution came to 0.75 W/(m K) in the plane of a and b, and 0.80 along c.", "The forces are those of the antiferromagnetic state that was calculated, at 0 K. Its spins then have less symmetry than the crystal, so the fit averages the force constants over their domains, and misses the harmonic forces by 0.5%. Heat that the spins carry is left out, and so is their scattering of phonons. That scattering would lower the lattice's part, above all where the spins are disordered. In our test at 300 K, MnF₂, MnO and MnTe, and NiO and Fe₂O₃ with a U, came out at 0.7 to 1.4 times their measured conductivities, but Cr₂O₃ at 3.4 times.", "The heat capacity is 2.64 MJ/(m³ K). In displacements as large as classical thermal motion's, the cubic forces are 21% of the harmonic ones. The strongest bonds set that figure, which says little of a loosely held atom. Over all the modes, most of which carry little heat, the phonons' widths are on average 31.9% of their frequencies, and would be 11.2% without four-phonon scattering. Four-phonon collisions make 54% of the scattering of those that carry the heat.", "Half of the heat is carried by phonons below 72 cm⁻¹, and nine tenths below 302, in a spectrum that reaches 1532 and whose widest gap runs from 1092 to 1438. Half is carried by free paths of over 0.65 nm, in modes that hold 1.5% of the heat capacity. Half is carried by phonons that are faster than 2.4 km/s, and half by those that live longer than 0.26 ps. These medians follow whichever modes still carry the heat, so more scattering can raise them.", "By frequency, in steps of 50 cm⁻¹ from zero, the shares of the heat are 42, 15, 11, 9, 7, 6, 3, 1 and 4%, with 3% above 450. By branch, counted from the lowest at each wavevector, the first 6 carry 13, 19, 15, 2, 6 and 1%, and the other 36 together 43%.", "These are the 8 modes with the largest shares of the heat on this mesh of 567 wavevectors, each with its number of equivalent wavevectors, its frequency, speed and lifetime, and their joint share: branch 2 at q = (1/9, 0, 1/7), ×12, 30 cm⁻¹, 2.9 km/s, 2.0 ps, 6.0%; branch 3 at q = (0, 0, 1/7), ×2, 33 cm⁻¹, 5.7 km/s, 2.8 ps, 4.3%; branch 3 at q = (1/9, 0, 1/7), ×12, 49 cm⁻¹, 4.4 km/s, 0.62 ps, 4.3%; branch 2 at q = (1/9, 0, 0), ×6, 21 cm⁻¹, 2.5 km/s, 2.5 ps, 3.5%; branch 3 at q = (1/9, 0, 0), ×6, 41 cm⁻¹, 4.4 km/s, 0.78 ps, 3.4%; branch 2 at q = (1/9, 1/9, 1/7), ×12, 42 cm⁻¹, 2.9 km/s, 0.97 ps, 2.3%; branch 1 at q = (1/9, 0, 1/7), ×12, 25 cm⁻¹, 2.4 km/s, 1.1 ps, 2.2%; branch 1 at q = (0, 0, 1/7), ×2, 14 cm⁻¹, 2.4 km/s, 6.6 ps, 1.9%. The modes nearest Γ also stand for the longer waves that the mesh misses, so their shares, and those of the lowest frequencies, depend on the mesh. The four-phonon rates are sampled at random, so the lifetime and share of a mode that is scattered mostly that way can be far off.", "It would be 51% higher without four-phonon scattering, the same with one isotope of each element, and the same by relaxation times, which treat every collision as resisting the flow. Tunnelling between modes gives 73% of it, or 0.56 W/(m K), which is left out of the shares of the heat above. Our own correction for the longest sound waves, which phono3py's mesh samples poorly, gives 3% of the conductivity. In grains of 100 nm, whose walls scatter every phonon, it is 0.76 W/(m K), or 99% as much. That includes 0.56 W/(m K) of tunnelling, which was calculated again with the walls' scattering added to the modes' widths. Of the heat in those grains, tunnelling aside, half is carried below 81 cm⁻¹ and nine tenths below 306, and the lowest three branches carry 46%. With tunnelling, the conductivity within such a grain is 0.75 W/(m K) along a, 0.75 along b and 0.79 along c. Tunnelling isn't calculated again for the mean values without four-phonon scattering and with one isotope of each element, but is held at 0.56 W/(m K).", "By the fitted force constants, the lowest optical mode at Γ is 89 cm⁻¹, moving the atoms mostly perpendicular to c, with 51% of its kinetic energy on Mn and 39% on O; and the lowest mode of the waves that double the cell, at M, is 47 cm⁻¹, moving the atoms mostly perpendicular to c, with 39% of its kinetic energy on Mn, 29% on O and 26% on F. A mode can be low because its atoms are heavy, so these shares needn't show which atom is held most loosely.", "At 600 K its phonons are strongly damped. Heat then also shifts their frequencies, which is left out, and can change the value by a third or more. The widths and the four-phonon share may be too high, and the conductivity too low, since the crystal has stiff bonds, with phonons up to 1532 cm⁻¹, and where such bonds swing, as in a molecular ion, this method can overstate four-phonon scattering.", "A separate calculation of its harmonic spectrum, by frozen waves, found no imaginary mode at its own wavevectors."]}, "run_times": {"this_property": ["Drawing of randomly displaced supercells: 2 s on 4 vCPUs (AMD EPYC).", "r²SCAN+U single point, 50 runs (spin-polarised): from 16 s (84 atoms, 4 k-points) to 48 s (140 atoms, 4 k-points) on 16 vCPUs, summing to 23 min.", "PBEsol+U single point (28 atoms, 24 k-points, spin-polarised): 20 s on 4 vCPUs (AMD EPYC).", "PBEsol+U single point (28 atoms, 90 k-points, spin-polarised): 17 s on 16 vCPUs (AMD EPYC).", "PBEsol+U relaxation (28 atoms, 24 k-points, spin-polarised, 5 steps): 13 s on 16 vCPUs (AMD EPYC).", "PBEsol+U single point with band energies, 2 runs (28 atoms, 90 k-points, spin-polarised): 20 s (bands at 15 k-points) and 36 s (bands at 55 k-points) on 16 vCPUs (AMD EPYC).", "PBEsol+U DFPT permittivity and Born charges with their ground state (28 atoms, 24 k-points, further k-points of its own for the field's response, spin-polarised): 30 s on 16 vCPUs (AMD EPYC).", "phono3py and FourPhonon, phonon Boltzmann transport with three-phonon scattering and randomly sampled four-phonon processes, after a fit of force constants to given forces (14 atoms, 567 three-phonon q-points): 2.2 min on 16 vCPUs (AMD EPYC).", "Together these used 7.2 vCPU-hours."]}}